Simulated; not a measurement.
{"formula": "C9H6S2", "space_group": "P-1", "property": "relaxed structure and formation energy", "method": {"name": "r²SCAN+rVV10", "program": "dft", "known_error": "On molecular and organic crystals with hydrogen in our tests, none with a Hubbard U, it put 14 formation energies 0.1 eV per atom below their measured enthalpies, and made volumes 5% too small, on average. Its competing phases and elements may have used any of our builds. Put on one zero, their energies agreed within 0.13 meV per atom in nine of ten, but about one magnetic run in fifty ended in another state."}, "notes": ["The hull is built from a list of measured and predicted phases of these elements, in the same method. Most of those were relaxed by a learned potential and then loosely by DFT, which in a few left the potential's cell as it was.", "The formation energy leaves out zero-point energy, which matters with so much hydrogen.", "The cohesive energy is relative to free atoms, and not to free molecules.", "An organic compound can lie far above the hull and still keep, since its bonds change only over high barriers.", "The groups are judged by their atoms' distances, and leave out bonds to metals.", "A label such as C1 counts that element's sites, in the structure's order.", "The formation energy is relative to graphite, H₂ molecules and orthorhombic S₈.", "Our list of phases has no other structure of this formula, so none was compared."], "caution": "Some of these results are doubtful; see the notes after them.", "structure": {"cell": {"a": 7.356, "b": 7.534, "c": 8.162, "alpha": 84.16, "beta": 67.63, "gamma": 65.37}, "sites": [["C", "2i", 0.2073, 0.0368, 0.2456], ["C", "2i", 0.2239, 0.8599, 0.3204], ["C", "2i", 0.2284, 0.055, 0.0677], ["C", "2i", 0.2477, 0.2527, 0.76], ["C", "2i", 0.2602, 0.6998, 0.2207], ["C", "2i", 0.2664, 0.8947, 0.9646], ["C", "2i", 0.2787, 0.0715, 0.6914], ["C", "2i", 0.281, 0.7179, 0.0453], ["C", "2i", 0.289, 0.9086, 0.7829], ["H", "2i", 0.1768, 0.1621, 0.3232], ["H", "2i", 0.208, 0.8452, 0.4581], ["H", "2i", 0.2712, 0.5629, 0.2819], ["H", "2i", 0.2989, 0.0677, 0.553], ["H", "2i", 0.3092, 0.5961, 0.9651], ["H", "2i", 0.317, 0.7776, 0.7148], ["S", "2i", 0.2065, 0.28, 0.9807], ["S", "2i", 0.2489, 0.4436, 0.637]], "relaxed_in": "r²SCAN+rVV10", "before_relaxation": {"source": "a measured one from the Crystallography Open Database", "space_group": "P-1", "cell": {"a": 7.443, "b": 7.57, "c": 8.249, "alpha": 83.27, "beta": 67.44, "gamma": 65.6}, "sites": [["C", "2i", 0.2094, 0.0345, 0.2423], ["C", "2i", 0.2248, 0.8593, 0.3175], ["C", "2i", 0.2299, 0.0546, 0.0658], ["C", "2i", 0.2476, 0.2558, 0.76], ["C", "2i", 0.2594, 0.7012, 0.2201], ["C", "2i", 0.2655, 0.8971, 0.9654], ["C", "2i", 0.2772, 0.0745, 0.6937], ["C", "2i", 0.2792, 0.7204, 0.0471], ["C", "2i", 0.287, 0.9146, 0.783], ["H", "2i", 0.182, 0.138, 0.313], ["H", "2i", 0.214, 0.844, 0.43], ["H", "2i", 0.268, 0.594, 0.275], ["H", "2i", 0.293, 0.071, 0.575], ["H", "2i", 0.304, 0.614, 0.974], ["H", "2i", 0.307, 0.805, 0.728], ["S", "2i", 0.209, 0.2802, 0.9781], ["S", "2i", 0.2485, 0.4467, 0.6379]]}}, "values": {"formation_energy_eV_per_atom": 0.066, "energy_above_hull_meV_per_atom": 180, "cohesive_energy_eV_per_atom": 5.2, "band_gap_eV": 1.83, "gap_is_direct": true, "least_direct_gap_eV": 1.83, "density_g_per_cm3": 1.56, "volume_Å3_per_atom": 11.16, "magnetic_order": "none", "covalent_groups_of_non_metals_per_formula_unit": {"C9H6S2": 1}, "dimensions_of_bonding": 0, "is_polar": false, "nearest_neighbours_Å": {"C–H": 1.08, "C–C": 1.36, "C–S": 1.67}, "neighbours": {"C1, C2, C5, C7, C8 and C9": "1 H at 1.08 to 1.09 Å and 2 C at 1.36 to 1.43 Å (C–C–C 120 to 126°)", "C3": "2 C at 1.40 and 1.41 Å (120° apart) and 1 S at 1.74 Å", "C4": "1 C at 1.42 Å and 2 S at 1.67 and 1.73 Å", "C6": "3 C (2 at 1.41 and 1 at 1.43 Å)", "H1, H2, H3, H4, H5 and H6": "1 C at 1.08 to 1.09 Å", "S1": "2 C at 1.73 and 1.74 Å (106° apart)", "S2": "1 C at 1.67 Å"}, "lowest_mixture_of_other_formulas": [{"formula": "CH4", "space_group": "I-43m", "share_of_atoms": 0.441, "formation_energy_eV_per_atom": -0.258, "structure_is_from": "the Materials Project"}, {"formula": "C", "share_of_atoms": 0.441}, {"formula": "S", "share_of_atoms": 0.118}], "energy_above_that_mixture_meV_per_atom": 180}, "measured": ["Measured at 90 K: a = 7.443 Å, b = 7.570 Å, c = 8.249 Å, α = 83.27°, β = 67.44° and γ = 65.60° (Acta Crystallographica E, 2004; COD 2204557). The relaxed volume is 2.8% smaller. In the measured cell, the relaxed fractional coordinates put every atom but H within 0.05 Å of its measured place, and every H within 0.23 Å. A measured place of H is often rough, above all where it was found with X-rays, which hardly see H and put it too near the atom that it is bonded to.", "Measured: volume 11.48 Å³/atom (90 K, diffraction)."], "notes_on_the_results": {"notes": ["DFT reaches this structure both by itself and after a learned potential has taken the relaxation's first steps. No distortion of lower symmetry was looked for, except any that an order of spins or orbitals brings, so the crystal may be unstable against one.", "The strongest bonds, judged by their lengths, form separate C₉H₆S₂ groups, and the shortest contact between those is H–H at 2.30 Å. Between atoms other than H it is S–S at 3.38 Å.", "No moments survive from a start with parallel spins.", "The band gap is direct, at the zone-boundary point k = (0, 0.5, 0). Here k is in the reciprocal axes of the conventional cell.", "In our tests on crystals of molecules, so narrow a gap in r²SCAN+rVV10 was typically 25 to 40% narrower than HSE06's, which may itself be too narrow."]}, "run_times": {"relaxation_and_ground_state": ["The learned potential PET-MAD, first guess at the structure, which DFT may not use (34 atoms): 1.7 min on 4 vCPUs (AMD EPYC).", "r²SCAN+rVV10 single point, 2 runs (34 atoms, 3×3×3 k-mesh, spin-polarised): 8 to 11 s each on 16 vCPUs (AMD EPYC).", "r²SCAN+rVV10 relaxation, 5 runs (34 atoms): from 7 s (3×3×3 k-mesh, 2 steps) to 18 s (3×3×3 k-mesh, 12 steps) on 16 vCPUs (AMD EPYC), summing to 65 s.", "r²SCAN+rVV10 single point with band energies, 3 runs (34 atoms, 3×3×3 k-mesh): from 6 s (bands at 15 k-points) to 13 s (bands at 126 k-points) on 16 vCPUs (AMD EPYC), summing to 29 s.", "Together these used 37 vCPU-minutes."]}}